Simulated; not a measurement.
{"material": "amorphous SiO₂/largely crystalline HfO₂ with an oxide layer of 50% Ce and 50% Dy", "family": "dipole layers between amorphous silica and largely crystalline hafnia", "design": {"dopant": "Ce", "codopant": "Dy", "share": 50}, "added_cations_1e14_per_cm2": {"Ce": 3.63, "Dy": 3.63}, "method": "Learned potentials made this structure. NEP89 quenched the two films, and PET-MAD relaxed them, and then, with every mass set to 25 u, melted the middle of the stack at 5000 K, held it at 3200 K for 4.5 ps, cooled it to 1400 K in 9 ps and then to 100 K, and relaxed it. r²SCAN in our DFT code at 500 eV (PAW, Γ point, dipole correction) then relaxed it for up to 12 steps, towards 0.12 eV/Å. Atoms tagged 0 stayed where the potentials put them, and those tagged 2 moved as one body. The undoped stacks' and crystalline oxides' values were calculated beforehand in our DFT code, with the same PAW files. A threshold shift is the vacuum step of a blank, which is the same stack with a layer of HfO₂, less this stack's. The learned potential is poor for open 4f shells, so it melted Y in place of Dy, and only the DFT relaxation tells the two apart. There Dy is trivalent, with its 4f electrons held in the core, so their levels are left out of the gap.", "check_against_measurements": "This method missed its check: for six elements, differences between mean shifts were 0.32 V off, where 0.25 was allowed and predicting no change gives 0.44. That supports a large change's direction, and not its size. The other quantities are unchecked. No measured shift was compared for Ce. Measured with Dy alone, in other stacks: about −0.25 V from a 1 nm cap, of which an unknown share reached the interface (Van Elshocht et al., Journal of Vacuum Science and Technology B 27, 209, 2009).", "limits": "There is no silicon channel, gate metal or fixed charge, and the layer was put at the interface by hand. The potentials have no explicit long-range electrostatics. PET-MAD's energies favour large dipoles more than r²SCAN's do, so it probably exaggerates differences between layers. The slab's free faces can set its gap. The melt's height is fixed by an assumed volume for each oxide, which the added thickness mostly repeats.", "note": "This is one small glass. Its step scatters from glass to glass by 0.6 to 1.2 V, depending on the layer, so only the mean of many is a prediction. A state's shares are as our DFT code divides it among the atoms, and another division would give other shares.", "caution": "Some of these results are doubtful; see the notes after them.", "zero_of_the_shifts": "The blank only adds HfO₂ to HfO₂, which should shift nothing, yet its vacuum step lies 0.26 ± 0.05 V from that of the stack with no layer, for an unknown cause. So the zero of these shifts is unsure by about that much, and those from the blank were mostly more negative than the measured ones.", "threshold_shift_of_all_cells_V": {"mean": -0.493, "standard_error": 0.064, "cells": 121, "mean_from_the_stack_with_no_layer": -0.224}, "r2SCAN": {"vacuum_step_hafnia_less_silica_eV": -1.627, "slab_gap_eV": 1.582, "highest_filled_state_shares": {"O": 0.93, "Si": 0.0, "Hf": 0.03, "Dy": 0.03, "Ce": 0.01}, "lowest_empty_state_shares": {"O": 0.03, "Si": 0.0, "Hf": 0.0, "Dy": 0.0, "Ce": 0.97}, "threshold_shift_V": 0.261, "largest_force_left_eV_per_angstrom": 0.111, "dopants": {"Ce": {"effective_coordination_number": 4.33, "oxygen_bond_angstrom": 2.187, "share_of_its_oxygens_on_Si": 0.56, "share_of_its_oxygens_on_Hf": 0.31}, "Dy": {"effective_coordination_number": 5.27, "oxygen_bond_angstrom": 2.267, "share_of_its_oxygens_on_Si": 0.39, "share_of_its_oxygens_on_Hf": 0.56}}, "Si_O_Si_bridges": 42, "oxygens_on_one_Si": 12, "O_O_bonds": 0}, "structure_from_the_learned_potentials": {"cell_angstrom": [10.5, 10.5, 29.0], "elements": "O O O O O Si Si O Si Si Si Si O O O O O O Si O O O Si O Si Si O Si Si O O O O O O Si O O O O Si O O O O Si Si Si O O O Si Si Si O O O O O O O Si O O O Si O O Si Si O O Hf O O O Hf Hf O O O O Hf O O Hf O O Hf O Hf O O O Hf O O O O O Hf Hf O O O O O O O Hf O O O O O O O Hf Hf Hf Hf O O O O O Hf O O Hf Hf O O Hf Hf O O Hf Hf O Hf Hf O O O O O O O Dy Ce O O O Dy Ce Ce Ce Dy O O O O Dy O O", "tags": "0001110111010010110000111011001110100011000101001010110000100111100011111221121121211121112222111222211222222112111211222111222222121121121112211111111111111111111111", "positions_angstrom": [[0.65, 7.372, 8.538], [7.923, 1.244, 8.767], [8.606, 9.774, 5.754], [8.386, 3.477, 13.084], [5.406, 0.392, 9.699], [8.235, 6.551, 9.782], [7.054, 9.508, 6.197], [7.219, 6.327, 11.012], [7.834, 2.869, 9.139], [5.263, 3.574, 10.864], [3.577, 5.791, 7.129], [3.394, 7.886, 11.638], [9.646, 9.429, 8.062], [1.666, 3.479, 5.202], [9.006, 7.96, 10.036], [0.365, 2.667, 7.3], [9.702, 1.232, 12.368], [3.845, 6.54, 10.856], [6.63, 6.561, 6.932], [2.725, 1.775, 6.824], [2.504, 6.864, 6.53], [7.392, 6.573, 8.377], [4.694, 0.685, 11.112], [3.037, 0.763, 10.935], [10.136, 0.841, 13.91], [6.426, 0.661, 8.504], [5.134, 2.151, 11.57], [9.334, 2.766, 11.953], [10.016, 9.482, 6.494], [9.395, 3.806, 5.43], [8.708, 2.848, 10.47], [9.43, 5.422, 9.955], [4.544, 8.114, 12.805], [0.58, 0.2, 6.311], [7.133, 8.272, 13.496], [1.262, 1.297, 7.314], [8.175, 3.65, 7.742], [7.003, 2.709, 5.503], [6.378, 3.489, 9.673], [3.782, 3.989, 10.377], [0.353, 3.848, 6.154], [1.536, 0.612, 8.742], [5.041, 6.431, 7.221], [5.734, 9.975, 14.739], [3.737, 4.37, 6.383], [4.589, 4.539, 13.528], [5.783, 1.675, 5.812], [3.136, 2.977, 5.818], [0.148, 3.701, 11.76], [4.432, 2.27, 5.085], [3.151, 8.939, 10.372], [7.929, 3.869, 6.156], [2.973, 5.379, 10.152], [2.1, 10.214, 10.061], [6.676, 9.743, 7.77], [6.801, 7.912, 6.027], [5.627, 1.62, 7.447], [6.175, 0.134, 5.371], [2.055, 7.75, 12.535], [0.434, 5.36, 6.77], [0.163, 8.031, 6.077], [10.28, 8.567, 9.272], [0.679, 9.431, 10.319], [5.552, 4.539, 12.162], [8.063, 5.285, 15.093], [0.928, 6.899, 6.983], [2.892, 5.455, 8.561], [7.207, 5.324, 6.045], [5.734, 9.128, 13.326], [10.484, 5.242, 11.23], [1.485, 5.538, 10.726], [4.438, 3.044, 14.16], [10.397, 2.614, 18.658], [1.404, 0.208, 21.902], [10.149, 8.313, 23.912], [8.457, 7.004, 18.431], [6.614, 8.072, 18.454], [3.152, 1.625, 22.385], [1.528, 9.154, 18.171], [10.239, 1.335, 20.288], [6.653, 0.255, 23.857], [1.336, 1.197, 18.118], [10.15, 6.873, 22.388], [4.946, 6.515, 18.165], [1.776, 3.612, 19.044], [8.319, 5.443, 19.754], [4.9, 7.988, 22.098], [3.163, 1.301, 20.121], [1.467, 10.442, 19.789], [5.011, 1.32, 18.019], [4.901, 9.461, 23.487], [8.412, 5.46, 21.902], [3.151, 0.256, 23.858], [8.398, 7.986, 22.1], [3.163, 2.464, 17.999], [10.214, 3.351, 16.83], [6.755, 4.124, 20.209], [6.647, 8.314, 23.915], [4.9, 2.739, 22.095], [6.652, 5.504, 23.857], [4.901, 4.211, 23.486], [1.26, 5.39, 19.804], [5.54, 5.581, 14.35], [10.154, 5.504, 23.862], [3.151, 5.506, 23.86], [3.152, 8.316, 23.913], [8.412, 0.208, 21.902], [1.403, 5.458, 21.903], [10.153, 0.254, 23.86], [10.236, 7.945, 18.251], [9.933, 4.226, 19.74], [8.401, 2.737, 22.1], [4.678, 3.694, 18.831], [7.889, 9.616, 17.827], [7.516, 4.605, 17.966], [1.4, 7.986, 22.102], [10.177, 6.671, 20.278], [3.175, 7.856, 18.203], [3.149, 6.876, 22.387], [6.648, 6.875, 22.388], [1.401, 9.461, 23.488], [4.841, 9.106, 18.123], [6.64, 9.414, 20.023], [0.879, 5.244, 15.1], [4.906, 0.212, 21.902], [10.153, 3.064, 23.909], [8.401, 9.46, 23.487], [6.649, 3.065, 23.911], [1.404, 2.736, 22.098], [1.403, 4.21, 23.487], [8.319, 0.116, 19.662], [3.153, 3.064, 23.912], [6.569, 1.401, 20.198], [5.042, 5.334, 19.854], [6.65, 1.627, 22.386], [10.022, 9.426, 19.636], [0.316, 2.226, 14.47], [8.404, 4.21, 23.487], [4.844, 10.478, 19.714], [6.595, 6.714, 20.206], [6.576, 2.768, 18.602], [10.152, 1.623, 22.386], [4.902, 5.461, 21.901], [3.158, 6.308, 20.141], [3.276, 3.838, 16.644], [0.599, 10.096, 14.172], [2.992, 1.277, 16.057], [5.465, 10.272, 12.186], [3.169, 9.207, 19.964], [5.105, 1.428, 15.548], [8.784, 3.159, 15.406], [6.611, 2.864, 16.355], [1.33, 6.613, 18.218], [6.747, 7.511, 16.44], [8.037, 9.168, 15.593], [6.207, 5.438, 16.394], [7.65, 5.947, 13.036], [1.541, 6.879, 14.372], [1.58, 10.037, 16.134], [8.769, 0.727, 14.856], [3.066, 5.087, 13.552], [9.896, 6.12, 12.478], [2.743, 8.088, 16.18], [2.18, 3.4, 14.884], [8.455, 1.8, 18.434], [10.088, 8.502, 16.331]]}, "structure_after_r2SCAN": {"cell_angstrom": [10.5, 10.5, 29.0], "elements": "O O O O O Si Si O Si Si Si Si O O O O O O Si O O O Si O Si Si O Si Si O O O O O O Si O O O O Si O O O O Si Si Si O O O Si Si Si O O O O O O O Si O O O Si O O Si Si O O Hf O O O Hf Hf O O O O Hf O O Hf O O Hf O Hf O O O Hf O O O O O Hf Hf O O O O O O O Hf O O O O O O O Hf Hf Hf Hf O O O O O Hf O O Hf Hf O O Hf Hf O O Hf Hf O Hf Hf O O O O O O O Dy Ce O O O Dy Ce Ce Ce Dy O O O O Dy O O", "tags": "0001110111010010110000111011001110100011000101001010110000100111100011111221121121211121112222111222211222222112111211222111222222121121121112211111111111111111111111", "positions_angstrom": [[0.65, 7.372, 8.538], [7.923, 1.244, 8.767], [8.606, 9.774, 5.754], [8.189, 3.53, 13.005], [5.336, 0.395, 9.634], [8.2, 6.574, 9.786], [7.054, 9.508, 6.197], [7.129, 6.368, 10.977], [7.78, 2.874, 9.109], [5.18, 3.528, 10.817], [3.577, 5.791, 7.129], [3.239, 7.878, 11.528], [9.646, 9.429, 8.062], [1.666, 3.479, 5.202], [8.988, 7.966, 10.038], [0.365, 2.667, 7.3], [9.478, 1.261, 12.283], [3.759, 6.502, 10.852], [6.63, 6.561, 6.932], [2.725, 1.775, 6.824], [2.504, 6.864, 6.53], [7.392, 6.573, 8.377], [4.651, 0.653, 11.058], [2.99, 0.696, 10.969], [9.795, 0.805, 13.826], [6.426, 0.661, 8.504], [5.104, 2.108, 11.543], [9.189, 2.815, 11.925], [10.016, 9.482, 6.494], [9.395, 3.806, 5.43], [8.661, 2.936, 10.422], [9.362, 5.426, 9.967], [4.268, 8.174, 12.783], [0.58, 0.2, 6.311], [6.887, 8.236, 13.466], [1.262, 1.297, 7.314], [8.175, 3.65, 7.742], [7.003, 2.709, 5.503], [6.305, 3.463, 9.636], [3.68, 3.919, 10.361], [0.353, 3.848, 6.154], [1.536, 0.612, 8.742], [5.041, 6.431, 7.221], [5.444, 10.007, 14.641], [3.737, 4.37, 6.383], [4.355, 4.57, 13.394], [5.783, 1.675, 5.812], [3.136, 2.977, 5.818], [0.037, 3.722, 11.849], [4.432, 2.27, 5.085], [3.1, 8.9, 10.226], [7.929, 3.869, 6.156], [2.901, 5.332, 10.143], [2.06, 10.197, 10.029], [6.676, 9.743, 7.77], [6.801, 7.912, 6.027], [5.627, 1.62, 7.447], [6.175, 0.134, 5.371], [1.83, 7.764, 12.305], [0.434, 5.36, 6.77], [0.163, 8.031, 6.077], [10.265, 8.562, 9.27], [0.633, 9.454, 10.319], [5.425, 4.52, 12.102], [7.733, 5.281, 15.015], [0.928, 6.899, 6.983], [2.892, 5.455, 8.561], [7.207, 5.324, 6.045], [5.516, 9.116, 13.268], [10.405, 5.251, 11.239], [1.399, 5.454, 10.682], [4.165, 3.089, 14.049], [9.983, 2.744, 18.502], [0.954, 0.342, 21.72], [9.699, 8.447, 23.73], [8.007, 7.14, 18.278], [6.164, 8.2, 18.303], [2.702, 1.758, 22.203], [1.098, 9.255, 18.041], [9.806, 1.467, 20.109], [6.203, 0.388, 23.674], [0.903, 1.305, 17.924], [9.7, 7.007, 22.206], [4.531, 6.625, 17.988], [1.355, 3.725, 18.876], [7.884, 5.574, 19.584], [4.45, 8.121, 21.916], [2.728, 1.432, 19.934], [1.029, 10.576, 19.62], [4.598, 1.432, 17.844], [4.451, 9.594, 23.305], [7.962, 5.593, 21.72], [2.701, 0.389, 23.676], [7.948, 8.119, 21.918], [2.738, 2.583, 17.804], [9.803, 3.506, 16.687], [6.308, 4.249, 20.036], [6.197, 8.447, 23.732], [4.451, 2.872, 21.913], [6.202, 5.637, 23.675], [4.451, 4.344, 23.303], [0.829, 5.501, 19.626], [5.246, 5.666, 14.209], [9.704, 5.638, 23.68], [2.701, 5.639, 23.678], [2.702, 8.449, 23.73], [7.962, 0.341, 21.72], [0.953, 5.591, 21.721], [9.703, 0.387, 23.678], [9.82, 8.043, 18.138], [9.502, 4.363, 19.556], [7.952, 2.87, 21.918], [4.259, 3.826, 18.608], [7.415, 9.764, 17.666], [7.111, 4.705, 17.816], [0.95, 8.12, 21.919], [9.749, 6.8, 20.091], [2.739, 7.966, 18.069], [2.7, 7.009, 22.205], [6.199, 7.008, 22.206], [0.952, 9.594, 23.305], [4.396, 9.224, 17.967], [6.201, 9.535, 19.87], [0.614, 5.27, 14.871], [4.456, 0.345, 21.72], [9.703, 3.197, 23.727], [7.952, 9.593, 23.305], [6.2, 3.198, 23.729], [0.954, 2.87, 21.916], [0.954, 4.343, 23.305], [7.878, 0.241, 19.482], [2.704, 3.198, 23.729], [6.136, 1.528, 20.021], [4.598, 5.447, 19.677], [6.2, 1.76, 22.204], [9.576, 9.562, 19.473], [0.011, 2.114, 14.507], [7.955, 4.343, 23.304], [4.405, 10.601, 19.552], [6.14, 6.834, 20.029], [6.149, 2.878, 18.446], [9.703, 1.756, 22.203], [4.452, 5.594, 21.719], [2.722, 6.447, 19.952], [2.815, 3.942, 16.442], [0.186, 10.001, 14.047], [2.628, 1.359, 15.892], [5.454, 10.197, 12.058], [2.737, 9.336, 19.814], [4.748, 1.44, 15.452], [8.388, 3.126, 15.324], [6.232, 2.936, 16.207], [0.908, 6.709, 18.041], [6.334, 7.599, 16.29], [7.687, 9.226, 15.489], [5.827, 5.543, 16.266], [7.47, 5.95, 12.987], [1.298, 6.906, 14.159], [1.168, 10.141, 16.006], [8.373, 0.75, 14.686], [2.833, 5.119, 13.352], [9.801, 6.158, 12.455], [2.319, 8.204, 16.039], [1.855, 3.423, 14.637], [8.041, 1.927, 18.239], [9.67, 8.622, 16.245]]}, "notes_on_the_results": {"known_limit": "Where our DFT code holds a lanthanide's 4f shell in the core, it uses pslibrary's PAW files with an added f projector. That projector was set by agreement with VASP, so a repeat in VASP isn't wholly independent. "}, "run_times": ["melt and quench of 2 cells with the learned potential PET-MAD, 64 runs (166 atoms): 2,069 to 6,482 s each on 4 vCPUs (AMD EPYC, Intel Xeon).", "r²SCAN relaxation in our DFT code, 128 runs (166 atoms): 449 to 12,205 s each on 16 vCPUs (AMD EPYC, Intel Xeon).", "HSE06 single point in our DFT code, 3 runs (166 atoms): 586 to 864 s each on 16 vCPUs (AMD EPYC, Intel Xeon)."]}